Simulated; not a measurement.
{"formula": "PdAu8Sn2", "space_group": "Immm", "property": "Mössbauer parameters", "of": {"nucleus": "119Sn"}, "method": {"name": "r²SCAN", "program": "dft", "known_error": "In our tests its isomer shifts missed 27 measured ones by 0.12 mm/s on average, and its splittings were typically a quarter off, and too large for tin(II)."}, "notes": ["The parameters are for atoms at rest. Velocities are for the γ ray of 23.87 keV. The splitting has the sign of eQVzz, for the excited level's tabulated quadrupole moment Q of −132 mb (Stone, IAEA, INDC(NDS)-0833, 2021).", "The isomer shift is against CaSnO₃ or SnO₂, from the density at the nucleus by a straight line that is fitted to the measured shifts of 27 sites. How well it ranks similar crystals hasn't been tested.", "Spin–orbit coupling is left out, which can move the gradients at and beside Au and Sn. In our tests it moved some heavy elements' by next to nothing, and Bi's in Bi₂Se₃ by over half."], "structure": {"cell": {"a": 4.154, "b": 8.473, "c": 11.908}, "sites": [["Pd", "2a", 0, 0, 0], ["Au", "4h", 0, 0.2601, 0.5], ["Au", "4j", 0.5, 0, 0.1741], ["Au", "8l", 0, 0.2501, 0.1597], ["Sn", "4i", 0, 0, 0.3478]], "relaxed_in": "r²SCAN", "starting_structure": "a calculated one from the Alexandria database"}, "values": {"sites": {"Sn": {"isomer_shift_mm_per_s": 2.37, "quadrupole_splitting_mm_per_s": 0.32, "Vzz_1e21_V_per_m2": -3.71, "asymmetry": 0.4, "Vzz_axis": "along b"}}}, "ground_state": {"method": "r²SCAN", "program": "dft", "energy_above_hull_meV_per_atom": 76, "magnetic_order": "none"}, "notes_on_the_results": {"notes": ["At Sn, a coarser mesh of k-points changes the quadrupole splitting by 0.05 mm/s.", "By Löwdin's projections, Sn's valence shell holds 1.72 s and 2.74 p electrons, of which the p orbital along the axis of Vzz holds 0.97 electrons, and the two across it 0.88 each on average. These counts move charge from anions to cations, so they compare only between sites with like neighbours, and to about 0.03 electron. In our tests an imbalance of under 0.2 electron followed the gradient poorly. In a few test crystals an s electron was worth about +3.6 mm/s of shift, and a p electron −0.4."]}, "run_times": {"this_property": ["r²SCAN single point with electric field gradients (11 atoms, 1,080 k-points): 19 s on 16 vCPUs (AMD EPYC).", "r²SCAN single point with electric field gradients (11 atoms, 432 k-points): 29 s on 4 vCPUs (AMD EPYC).", "r²SCAN single point (11 atoms, 432 k-points): 39 s on 4 vCPUs (AMD EPYC).", "Together these used 9.6 vCPU-minutes."]}}